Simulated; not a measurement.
{"formula": "CsPaOS2", "space_group": "P2_1/m", "property": "relaxed structure and formation energy", "method": {"name": "r²SCAN+rVV10", "program": "dft", "known_error": "On compounds of Pa to Cm in our tests, with or without rVV10, it missed over 50 measured formation enthalpies by 0.07 to 0.08 eV per atom and 147 volumes by 2.2% on average. Its competing phases and elements may have used any of our builds. Put on one zero, their energies agreed within 0.13 meV per atom in nine of ten, but about one magnetic run in fifty ended in another state."}, "notes": ["A learned potential took the relaxation's first steps, and DFT finished it. No distortion of lower symmetry was looked for, except any that an order of spins or orbitals brings, so the crystal may be unstable against one.", "The values with spin–orbit coupling rest on a further run, with no atom moved. All the others leave it out. With Pa to Cm we haven't tested the coupling's effect on the formation energy against measurement, and it can differ much between functionals and between programs.", "The hull is built from a list of measured and predicted phases of these elements, in the same method. Most of those were relaxed by a learned potential and then loosely by DFT, which in a few left the potential's cell as it was.", "In our tests the cohesive energies of Th to Cm missed by up to 1 eV per atom.", "A label such as S1 counts that element's sites, in the structure's order.", "Our list of phases has no other structure of this formula, so none was compared.", "Few compounds of Pa have been made, so a missing competing phase is likelier than usual.", "Protactinium has no stable isotope, so this crystal is radioactive.", "The gap in r²SCAN+rVV10 is typically 20 to 30% too narrow, by our tests.", "With spin–orbit coupling a gap in r²SCAN+rVV10 is usually too narrow, so it needn't be nearer the real one than the gap without."], "structure": {"cell": {"a": 8.063, "b": 4.16, "c": 9.122, "beta": 105.74}, "sites": [["Cs", "2e", 0.1927, 0.25, 0.3105], ["Pa", "2e", 0.3171, 0.25, 0.8266], ["O", "2e", 0.0771, 0.25, 0.7745], ["S", "2e", 0.6538, 0.25, 0.3521], ["S", "2e", 0.6679, 0.25, 0.9629]], "relaxed_in": "r²SCAN+rVV10", "before_relaxation": {"source": "a calculated one from the Alexandria database", "space_group": "P2_1/m", "cell": {"a": 8.299, "b": 4.19, "c": 9.351, "beta": 107.09}, "sites": [["Cs", "2e", 0.1943, 0.25, 0.3078], ["Pa", "2e", 0.3174, 0.25, 0.8275], ["O", "2e", 0.0791, 0.25, 0.7747], ["S", "2e", 0.6548, 0.25, 0.3458], ["S", "2e", 0.6615, 0.25, 0.9662]]}}, "values": {"formation_energy_eV_per_atom": -2.322, "energy_above_hull_meV_per_atom": 39, "cohesive_energy_eV_per_atom": 5.65, "band_gap_eV": 2.5, "gap_is_direct": false, "least_direct_gap_eV": 2.51, "density_g_per_cm3": 5.01, "volume_Å3_per_atom": 29.45, "magnetic_order": "none", "formation_energy_with_spin_orbit_eV_per_atom": -2.331, "band_gap_with_spin_orbit_eV": 2.32, "least_direct_gap_with_spin_orbit_eV": 2.43, "dimensions_of_bonding": 3, "is_polar": false, "nearest_neighbours_Å": {"Pa–O": 1.86, "Pa–S": 2.69, "Cs–O": 2.96}, "neighbours": {"Cs": "2 O at 2.96 Å (89° apart) and 5 S (1 at 3.63, 2 at 3.64 and 2 at 3.65 Å)", "Pa": "1 O at 1.86 Å and 5 S (2 at 2.69, 1 at 2.76 and 2 at 2.81 Å) [PaOS₅ octahedron, uneven bonds, angles 81 to 101°]", "O": "1 Pa at 1.86 Å and 2 Cs at 2.96 Å", "S1": "2 Pa at 2.69 Å (101° apart) and 3 Cs (1 at 3.63 and 2 at 3.64 Å)", "S2": "3 Pa (1 at 2.76 and 2 at 2.81 Å) and 2 Cs at 3.65 Å"}, "lowest_mixture_of_other_formulas": [{"formula": "CsPaS3", "space_group": "Pm-3m", "share_of_atoms": 0.4, "formation_energy_eV_per_atom": -1.846, "structure_is_from": "Alexandria"}, {"formula": "Cs3PaS4", "space_group": "Cmmm", "share_of_atoms": 0.32, "formation_energy_eV_per_atom": -1.668, "structure_is_from": "Alexandria"}, {"formula": "Pa2O5", "space_group": "R-3m", "share_of_atoms": 0.28, "formation_energy_eV_per_atom": -3.888, "structure_is_from": "our own calculations"}], "energy_above_that_mixture_meV_per_atom": 39}, "notes_on_the_results": {"notes": ["Through its 1 O and 5 S, Pa shares edges with 4 Pa. That count leaves out Cs.", "The formation energy is relative to bcc Cs, tetragonal Pa, O₂ molecules and orthorhombic S₈.", "No moments survive from a start with parallel spins.", "The band gap is indirect, from the zone-boundary point k = (0.5, 0, 0) to a point near k = (0.41, 0.16, 0.02). At their nearest, the two edges' k-points lie 0.25 Å⁻¹ apart. The least direct gap lies at the zone-boundary point k = (0.5, 0, 0). Here k is in the reciprocal axes of the conventional cell."]}, "run_times": {"relaxation_and_ground_state": ["The learned potential PET-MAD, first guess at the structure, which DFT may not use (10 atoms): 14 s on 4 vCPUs (Intel Xeon).", "r²SCAN+rVV10 single point, 2 runs (10 atoms): 7 s (24 k-points) and 13 s (36 k-points, spin-polarised) on 4 vCPUs (AMD EPYC).", "r²SCAN+rVV10 single point (10 atoms, 144 k-points): 8 s on 16 vCPUs (Intel Xeon).", "r²SCAN+rVV10 relaxation (10 atoms, 36 k-points, 8 steps): 11 s on 16 vCPUs (Intel Xeon).", "r²SCAN+rVV10 single point with band energies (10 atoms, 36 k-points, bands at 84 k-points): 15 s on 16 vCPUs (Intel Xeon).", "r²SCAN+rVV10 single point with band energies (10 atoms, 36 k-points, bands at 36 k-points): 13 s on 4 vCPUs (AMD EPYC).", "r²SCAN+rVV10+SOC single point with band energies, 2 runs (10 atoms, 24 k-points): 12 s (with a search for the band edges over many further k-points) and 28 s (bands at 15 k-points) on 16 vCPUs.", "Together these used 23 vCPU-minutes."]}}